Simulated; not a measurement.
{"formula": "CsPrS2", "space_group": "R-3m", "property": "point defect", "of": {"defect": "Mg on Pr's site"}, "method": {"name": "r²SCAN+rVV10 supercell at one k-point, searched from several starting structures in PBEsol, corrected for its size, and set against HSE06's band edges", "program": "VASP 6.6.1, with our DFT code for the band edges and the permittivity, and pydefect 0.10.1 for the correction", "known_error": "Twenty-four acceptors' levels were 0.26 eV from measured ones on average, and mostly too deep; formation energies were 0.5 eV off for Schottky and Frenkel pairs, nearly all in halides, and a like calculation of neutral oxygen vacancies was 0.8 eV off."}, "notes": ["Charges from +3 to −1 were calculated, in a supercell of 48 atoms whose images lie 12.0 Å apart. There, at one mean-value k-point, away from Γ, VASP relaxed 20 defect structures with PBEsol, and then, with r²SCAN+rVV10, the best at each charge that the defect held. A relaxation stops, often at its first step in the second functional, once it is predicted to gain under 4 meV more in the first or 8 meV in the second, and that gain is counted. One that runs out of steps may have up to 50 meV left. The size correction (after Kumagai and Oba) uses a static permittivity of 8.7 to 14.5 by axis.", "The remaining notes are on the crystal's structure and ground state.", "Pr is calculated as trivalent, with its 4f electrons held in the core, so their moment and levels are left out. Its PAW file is pslibrary's, regenerated with an added f projector that was set by agreement with VASP.", "The gap in r²SCAN+rVV10 is usually too narrow, but the 4f levels that are left out, above all Pr's and Tb's, can really lie inside a wide gap, and make the real one narrower still."], "caution": "Some of these results are doubtful; see the notes after them.", "values": {"host_band_gap_eV": 3.01, "stable_charges": [3, 1, -1], "further_charges_may_be_stable": true, "transition_levels": [{"charges": "+3/+1", "above_valence_band_eV": 0.62, "below_conduction_band_eV": 2.39}, {"charges": "+1/-1", "above_valence_band_eV": 0.83, "below_conduction_band_eV": 2.18}], "formation_energy_with_fermi_level_at_valence_band_top_eV": {"+3": -0.29, "+2": 0.5, "+1": 0.95, "-1": 2.6}, "formation_energy_with_fermi_level_in_mid_gap_eV": 1.1, "growth_for_these_energies": {"favours_the_defect": "most", "chemical_potentials_from_elements_at_0_K_eV": {"Mg": -3.13, "Pr": -5.79}, "in_equilibrium_with": ["solid Cs₂S₃ from the Materials Project", "solid MgS from the Materials Project", "solid Cs₂Mg₃S₄ (structure by analogy)"]}}, "structure": {"cell": {"a": 4.242, "c": 24.194}, "sites": [["Cs", "3a", 0, 0, 0], ["Pr", "3b", 0, 0, 0.5], ["S", "6c", 0, 0, 0.23]], "relaxed_in": "r²SCAN+rVV10", "starting_structure": "a calculated one from the Materials Project"}, "ground_state": {"method": "r²SCAN+rVV10", "program": "our DFT code", "energy_above_hull_meV_per_atom": 0, "magnetic_order_without_4f_moments": "none"}, "notes_on_the_results": {"notes": ["Aligned by the mean electrostatic potential, HSE06's valence-band top lies 0.38 eV below r²SCAN+rVV10's, and its conduction-band bottom 0.21 eV above r²SCAN+rVV10's, whose gap is 2.42 eV with the supercell's settings. The 4f electrons of Pr are held in the core, so any band edge, level or trapping that they would bring is left out. Unless it is said below, a deep level stays put while those edges move, so its depth changes by that edge's shift.", "The level (+3/+1) takes more than one electron at once (negative U), and there the charge +2 lies 0.17 eV higher. The level (+1/−1) takes more than one electron at once, but there the charge 0 lies 0.03 eV higher with its hole self-trapped (and its self-interaction taken out), so near that a negative U isn't shown.", "At a charge of −1, it has 6 S at 2.78 to 2.84 Å, where Pr had 6 S at 2.89 Å. At a charge of +1, it has 6 S at 2.51 to 2.94 Å, where Pr had 6 S at 2.89 Å, and lies 0.5 Å off the site, and 2 S atoms have moved 0.9 Å towards the defect's site, and two S have formed a bond of 2.14 Å. At a charge of +3, it has 4 S at 2.41 to 2.49 Å, where Pr had 6 S at 2.89 Å (of which 2 S are now 3.43 to 3.48 Å away), and lies 1.1 Å off the site, and one S atom has moved 2.2 Å towards the defect's site, and two S have formed a bond of 2.09 Å.", "The following capture's numbers are only for information, and aren't settled, since one of its two states is never stable. At a charge of 0 the defect can capture an electron from the conduction-band bottom, which frees 2.21 eV. The atoms then move, by 4.3 amu^½ Å in mass-weighted distance, and give 0.94 eV to phonons, so the emission peaks at 1.27 eV. Of that relaxation, 0.22 eV is the correction for the cell's size, mostly for the ions' polarisation beyond it. The motion and its forces are only those within the cell. By the forces that set off that motion, the phonons' mean energy is 24 meV, and so the Huang–Rhys factor is 39. That makes the band 0.35 eV wide at half its height in the cold, and 0.54 eV at 300 K. The two states' parabolas cross 0.43 eV up, which is the classical barrier to capture without light. Any error in HSE06's gap passes into these energies. This capture is at the level (0/−1), 0.79 eV above the valence-band top and 2.21 eV below the conduction-band bottom. That isn't among the levels above, since the state at a charge of 0 misses being stable by 0.03 eV where it comes nearest. In that state the hole traps itself. It is shared by two S, which close from 3.82 to 3.18 Å and hold 43% of its orbital each.", "With the Fermi level at the valence-band top, the formation energy is 1.81 eV at a charge of 0. By these runs that charge is never stable.", "With the Fermi level less than 0.10 eV above the valence-band top, or less than 0.41 eV below the conduction-band bottom, its energy is below zero, so it would form until it had pushed the Fermi level back.", "This Mg has no valence electron left to give once the defect's charge is −1, so at +1 and +3 the further holes are on the host's atoms. Only the nearest neighbours are listed, so longer bonds may be left out. HSE06 often makes so wide a gap too narrow, by a few tenths of an eV or, in the widest, by over 2 eV, so levels may lie further from one edge or both than is given, and one just inside the true gap may be missed. The edges' error also passes into the formation energies of charged states, and of those with a shallow or localised carrier.", "Another form of this crystal is 3 meV per atom lower, so this one may be unstable to a distortion that this supercell can't hold."]}, "run_times": {"this_property": ["Our DFT code, r²SCAN single point, 2 runs (4 atoms): 6 s (81 k-points) and 9 s (392 k-points) on 4 vCPUs (Intel Xeon).", "Our DFT code, r²SCAN single point with band energies, 3 runs (4 atoms): from 6 s (81 k-points, bands at 50 k-points) to 6 s (196 k-points, bands at 4 k-points) on 4 vCPUs (Intel Xeon), summing to 18 s.", "Our DFT code, HSE06 single point with band energies (4 atoms, 81 k-points, bands at 1 k-point): 16 s on 16 vCPUs (Intel Xeon).", "Our DFT code, r²SCAN DFPT Γ-point phonons, permittivity and Born charges with their ground state (4 atoms, 196 k-points, 256-point k-mesh for the field's response in a reduced basis, 672-point k-mesh for the sum of the electric susceptibility): 1.8 min on 16 vCPUs (Intel Xeon).", "pydefect, finite-size charge corrections, 25 runs: 2 to 4 s each on 4 vCPUs, summing to 63 s.", "Its runs, timed or not, include those on the perfect crystal, and any on an element, but not those behind its hull of competing phases."]}}